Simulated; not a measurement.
{"formula": "Pt2VGa", "space_group": "P4/mmm", "property": "orbital make-up of the electronic states", "method": {"name": "r²SCAN, with Löwdin's projections of the states", "program": "our DFT code", "known_error": "In our tests on 61 crystals, our DFT code and VASP agreed within 0.05 eV on a centre and 1 point on a share nine times in ten, but another choice of orbitals often changes a share by 10 to 60% of itself, and typically moves a centre by 0.1 eV, or by 0.3 for an early metal's d and 0.7 for a metal's p."}, "notes": ["Our DFT code projects the states on free atoms' orbitals, made orthogonal by Löwdin's method, and our own script averages over energy, so counts and shares are approximate.", "A shell's centre is the mean energy of the middle 80% of its filled states, over all its element's atoms, and its marks are the means around their 10% and 90% points. Its count includes its share of the bonds, so a formally empty shell has one too.", "Energies are from the Fermi level, and states are counted down to −12 eV, or −17 for V 3d, Ga 4s and Ga 4p. A shell may have gaps between its marks, so its centre is a mean and needn't be a level. Weight in a distant band can pull a mark far out, and the centre too.", "Densities of states are of both spins, and are converged to about 5%, except beside narrow peaks and in dips. Those at the Fermi level are averaged over about 0.1 eV, so beside a steep edge they take in its tail.", "The rest of the states lies in shells that aren't named, such as most elements' outer s, or in no orbital, as between the atoms. Most metals' empty p shells aren't projected on, so their neighbours' counts and shares take in part of that weight.", "These states are calculated without spin–orbit coupling, which would split Pt 5d.", "The remaining notes are on the crystal's structure and ground state.", "r²SCAN can give a metal moments that are too large, or that the real one lacks, and can choose the wrong order."], "structure": {"cell": {"a": 2.801, "c": 7.451}, "sites": [["Pt", "2g", 0, 0, 0.2585], ["V", "1c", 0.5, 0.5, 0], ["Ga", "1d", 0.5, 0.5, 0.5]], "relaxed_in": "r²SCAN", "starting_structure": "a calculated one from the Alexandria database"}, "values": {"filled_shells": {"Pt 5d": {"electrons_per_atom": 8.9, "centre_eV": -4.36, "lower_mark_eV": -6.4, "upper_mark_eV": -2.3}, "V 3d": {"electrons_per_atom": 3.8, "centre_eV": -1.81, "lower_mark_eV": -5.0, "upper_mark_eV": -0.5}, "Ga 4s": {"electrons_per_atom": 1.0, "centre_eV": -8.29, "lower_mark_eV": -11.7, "upper_mark_eV": -2.4}, "Ga 4p": {"electrons_per_atom": 2.3, "centre_eV": -5.55, "lower_mark_eV": -9.9, "upper_mark_eV": -1.4}}, "states_at_the_fermi_level_per_eV_per_atom": 0.34, "mean_states_per_eV_per_atom_in_ranges_from_the_fermi_level": {"−1.5 to 0 eV": 0.59, "−0.3 to 0 eV": 0.27, "0 to 0.3 eV": 0.6, "0 to 1.5 eV": 0.58}, "shares_at_the_fermi_level_percent": {"V 3d": 45, "Pt 5d": 33, "Ga 4p": 11, "Ga 4s": 1, "the rest": 10}, "states_at_the_fermi_level_per_eV_per_atom_of_its_element": {"Pt 5d": 0.23, "V 3d": 0.61, "Ga 4s": 0.014, "Ga 4p": 0.16}}, "ground_state": {"method": "r²SCAN", "program": "our DFT code", "energy_above_hull_meV_per_atom": 70, "magnetic_order": "antiferromagnetic"}, "notes_on_the_results": {"notes": ["Within 1.5 eV of the Fermi level the density of states, per eV and atom and averaged over about 0.1 eV, is highest (1.04) at −0.80 eV. It stays above half of that from −1.38 to −0.53 eV. Within 1.5 eV of the Fermi level it is lowest (0.26) at −0.30 eV."]}, "run_times": {"this_property": ["Our DFT code, r²SCAN single point with density of states (8 atoms, 405 k-points, 2,601-point k-mesh for the density of states, spin-polarised): 21 s on 16 vCPUs (Intel Xeon)."]}}